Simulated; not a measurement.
{"formula": "TaP", "space_group": "I4_1md", "property": "shifts of the vibrations at Γ with pressure", "method": {"name": "harmonic modes at Γ, from force constants by perturbation theory in r²SCAN, in cells with 2% less and more volume, with the shape and atoms relaxed", "program": "The DFT code, with our own scripts for the modes and their slopes", "known_error": "In our only test on a metal, Sb, the slope was nearly twice the measured one, while in 14 insulators without moments, half of 62 measured slopes, all under 10 cm⁻¹ per GPa, were met within 0.4."}, "notes": ["A Grüneisen parameter is −d ln ν/d ln V, and a slope is that times the frequency over the bulk modulus, both at zero pressure and 0 K.", "In our tests, two codes' Grüneisen parameters differed by up to 0.15 for lines above 170 cm⁻¹, and mostly by up to 0.4 for those from 90 to 150, and none under 90 was compared. For a line near 90 cm⁻¹ that pressure softens fast, they were −5.9 and −4.4.", "In our tests on 20 non-magnetic metals in r²SCAN, 1.5 times the k-points along each axis changed the highest line's Grüneisen parameter by 3% or less in 18, and by 10 and 14% in the other two.", "The k-points can move a metal's low modes far: in our tests a denser mesh raised one by half in one metal, and made a large imaginary one real in another.", "The values leave out spin–orbit coupling."], "caution": "Some of these results are doubtful; see the notes after them.", "structure": {"cell": {"a": 3.324, "c": 11.391}, "sites": [["Ta", "4a", 0, 0, 0], ["P", "4a", 0, 0, 0.4168]], "relaxed_in": "r²SCAN", "starting_structure": "a calculated one from the Materials Project"}, "values": {"highest_mode_slope_cm-1_per_GPa": 2.3, "highest_mode_gruneisen_parameter": 1.19, "least_gruneisen_parameter_of_modes_from_50_cm-1": 1.19, "modes": [{"frequency_cm-1": 143, "symmetry": "E", "allowed_in": "Raman and infrared", "gruneisen_parameter": 1.4, "slope_cm-1_per_GPa": 1.0, "kinetic_energy_and_motion": "Ta 94%"}, {"frequency_cm-1": 188, "symmetry": "B1", "allowed_in": "Raman", "gruneisen_parameter": 1.78, "slope_cm-1_per_GPa": 1.6, "kinetic_energy_and_motion": "Ta 100%"}, {"frequency_cm-1": 329, "symmetry": "E", "allowed_in": "Raman and infrared", "gruneisen_parameter": 1.52, "slope_cm-1_per_GPa": 2.4, "kinetic_energy_and_motion": "P 86%; stretches Ta–P"}, {"frequency_cm-1": 362, "symmetry": "E", "allowed_in": "Raman and infrared", "gruneisen_parameter": 2.05, "slope_cm-1_per_GPa": 3.5, "kinetic_energy_and_motion": "P 93%; stretches Ta–P"}, {"frequency_cm-1": 371, "symmetry": "A1", "allowed_in": "Raman and infrared", "gruneisen_parameter": 1.3, "slope_cm-1_per_GPa": 2.3, "kinetic_energy_and_motion": "P 85%; stretches Ta–P"}, {"frequency_cm-1": 412, "symmetry": "B1", "allowed_in": "Raman", "gruneisen_parameter": 1.19, "slope_cm-1_per_GPa": 2.3, "kinetic_energy_and_motion": "P 100%"}], "bulk_modulus_GPa": 213, "percent_change_of_axes_for_1_percent_of_volume": {"a": 0.28, "c": 0.44}}, "measured": ["The measured highest Raman-active phonon that isn't an LO mode is 411 cm⁻¹, at room temperature, by Raman scattering, on a single crystal (Gupta et al., arXiv:1709.09368, 2017).", "A measured frequency includes anharmonicity, which a harmonic one leaves out, and a mode that the measurement doesn't see can lie higher.", "Measured: bulk modulus 225 GPa (synchrotron XRD in a diamond anvil cell)."], "ground_state": {"method": "r²SCAN", "program": "dft", "energy_above_hull_meV_per_atom": 0, "magnetic_order": "none"}, "notes_on_the_results": {"notes": ["If it's really a metal, free electrons largely hide the infrared lines.", "A separate calculation of its harmonic spectrum, by frozen waves, found no imaginary mode at its own wavevectors.", "The remaining notes are on the crystal's structure and ground state.", "The ground state's bands, in r²SCAN, touch or overlap only slightly, and that functional can close a real gap."]}, "run_times": {"this_property": ["r²SCAN relaxation in a fixed cell, 5 runs (4 atoms, 3,200 k-points): from 6 s (1 step) to 11 s (3 steps) on 16 vCPUs (AMD EPYC), summing to 43 s.", "r²SCAN DFPT Γ-point phonons with their ground state, 3 runs (4 atoms, 3,200 k-points): 3.2 to 3.3 min each on 16 vCPUs (AMD EPYC), summing to 9.7 min.", "Together these used 2.8 vCPU-hours."]}}